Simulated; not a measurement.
{"formula": "NaNb6O15F", "space_group": "Amm2", "property": "surface energy and band edges", "of": {"face": "(0 3 1)", "terminations": ["O, with O at 0.14 Å and O at 0.51 Å beneath it as cut", "2 O, with O at 0.17 Å beneath it as cut"]}, "method": {"name": "r²SCAN on a slab", "program": "dft"}, "notes": ["The cut breaks 9.1 Nb–O (1.90 to 2.22 Å) and 3.4 Na–O (2.70 to 2.73 Å) bonds per nm², for the two new faces together.", "The slab's two sides differ, so its energy and stress are their means, and any pair of numbers is in the order of the terminations.", "The slab is bare and stoichiometric. A learned potential (PET-OMat) chose its cut.", "The remaining notes are on the crystal's structure and ground state.", "The gap in r²SCAN is typically 20 to 30% too narrow, by our tests."], "caution": "Some of these results are doubtful; see the notes after them.", "structure": {"cell": {"a": 3.891, "b": 10.347, "c": 14.726}, "sites": [["Na", "2a", 0, 0, 0], ["Nb", "2b", 0.5, 0, 0.1862], ["Nb", "2b", 0.5, 0, 0.4052], ["Nb", "4e", 0.5, 0.1794, 0.8471], ["Nb", "4e", 0.5, 0.1836, 0.593], ["O", "2a", 0, 0, 0.1822], ["O", "2b", 0.5, 0, 0.5417], ["O", "2b", 0.5, 0, 0.8917], ["O", "4d", 0, 0.1759, 0.5888], ["O", "4d", 0, 0.1767, 0.8647], ["O", "4e", 0.5, 0.1187, 0.2954], ["O", "4e", 0.5, 0.1325, 0.0906], ["O", "4e", 0.5, 0.1497, 0.7214], ["O", "4e", 0.5, 0.187, 0.4485], ["F", "2a", 0, 0, 0.4048]], "relaxed_in": "r²SCAN", "starting_structure": "a calculated one from the Materials Project", "slab": {"atoms": 138, "thickness_A": 20.1, "surface_cell": {"a": 3.89, "b": 22.69, "gamma": 90.0}}}, "values": {"mean_surface_energy_J_per_m2": null, "ionisation_energy_eV": null, "electron_affinity_eV": null}, "ground_state": {"method": "r²SCAN", "program": "dft", "energy_above_hull_meV_per_atom": 54, "magnetic_order": "none"}, "notes_on_the_results": {"notes": ["As cut, the slab has an electric field inside, from a polar cut or from charge that passes between its sides, and it wasn't relaxed. Another termination of this face needn't have one. Such a field tilts a slab's levels, and makes its energy depend on its thickness. So its figures are unreliable, and none is given as a value."], "on_the_method": {"known_error": "None applies, since it gives no value."}}, "run_times": {"this_property": ["The learned potential PET-OMat, first guess at the structure, which DFT may not use (23 atoms): 8 s on 4 vCPUs (AMD EPYC).", "The learned potential PET-OMat, screening and relaxations of candidate slabs, 5 runs (at most 128 atoms): from 2.0 min (1 face) to 12 min (12 faces) on 16 vCPUs, summing to 24 min.", "r²SCAN single point, 33 runs: from 14 s (46 atoms, 30 k-points) to 14 min (138 atoms, 42 k-points, cell with vacuum) on 16 vCPUs, summing to 2.0 h.", "r²SCAN single point, 8 runs: from 34 s (23 atoms, 48 k-points) to 66 s (46 atoms, 3×3×3 k-mesh) on 4 vCPUs (Intel Xeon), summing to 6.0 min.", "r²SCAN relaxation in a fixed cell, 4 runs (cell with vacuum): from 61 s (46 atoms, 10 k-points, 8 steps) to 3.6 min (115 atoms, 5 k-points, 12 steps) on 16 vCPUs (Intel Xeon), summing to 7.2 min.", "r²SCAN single point with band energies, 2 runs (12 k-points, bands at 21 k-points, cell with vacuum): 88 s (69 atoms) and 5.0 min (115 atoms) on 16 vCPUs (Intel Xeon).", "r²SCAN single point with band energies, 2 runs (23 atoms, bands at 1 k-point): 18 s (32 k-points) and 28 s (54 k-points) on 4 vCPUs (Intel Xeon).", "HSE06 single point with band energies (23 atoms, 54 k-points, bands at 2 k-points): 71 s on 16 vCPUs (Intel Xeon).", "HSE06 single point (46 atoms, 4 k-points, cell with vacuum): 91 s on 16 vCPUs (Intel Xeon).", "Together these used 43 vCPU-hours.", "These runs were for 11 cuts of its faces together."]}}